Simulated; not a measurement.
{"series": "Guests as interstitials at the (110) twin boundary of CoSi (B20)", "what_changes": "the guest", "about": "These values are gathered from the members' own records, and the series may have further members that aren't given here. A pair of members is compared in the methods that have both. The methods disagree on it if two put it in opposite orders, each by more than any stated margin, and it's otherwise too close to tell if one is within that margin. Signs are counted likewise. A percentage is null where the mean size is within the margin. Agreement between methods doesn't show that they're right.", "quantities": [{"quantity": "segregation energy, in eV: the guest's lowest form at the boundary less its lowest in the bulk, so negative where it's bound", "methods_and_checks": [{"for": ["H as an interstitial", "C as an interstitial", "N as an interstitial", "O as an interstitial", "F as an interstitial"], "about": "A guest is kept to its named sort of site, in the bulk too, though it may prefer another. In our tests on 6 cases in conducting compounds, twice the area moved the lowest segregation energy by 0.03 eV on average (3% of the mean size, and at most 0.05 eV), and the change in the work of separation by 0.02 eV on average (2% of the mean size, and at most 0.03 eV). Harder searches on other potentials found a form over 0.05 eV lower, in the bulk or at the boundary, in 1 of 20 random cases, and on the faces in 1 of 20. The wider cells were of NiAl, RuAl and TiN, the searches were in those, ZrN and TaN, and neither had a silicide or an antisite. An added guest in a conducting compound has many forms. Too few measurements could be compared to pass or fail our segregation energies in conducting compounds. Against the only one, a loosely measured free energy in NiAl, r²SCAN bound the guest too strongly, by 438% of the measured size."}, {"for": ["B as an interstitial"], "about": "A guest is kept to its named sort of site, in the bulk too, though it may prefer another. In our tests on 6 cases in conducting compounds, twice the area moved the lowest segregation energy by 0.03 eV on average (3% of the mean size, and at most 0.05 eV), and the change in the work of separation by 0.02 eV on average (2% of the mean size, and at most 0.03 eV). Harder searches on other potentials found a form over 0.05 eV lower, in the bulk or at the boundary, in 1 of 20 random cases, and on the faces in 1 of 20. The wider cells were of NiAl, RuAl and TiN, the searches were in those, ZrN and TaN, and neither had a silicide or an antisite. An added guest in a conducting compound has many forms. The perfect crystal's energy, from which a segregation energy counts, is corrected to a cell of 432 sites, by r²SCAN's change there, in every method. Too few measurements could be compared to pass or fail our segregation energies in conducting compounds. Against the only one, a loosely measured free energy in NiAl, r²SCAN bound the guest too strongly, by 438% of the measured size."}], "members": [{"member": "H as an interstitial"}, {"member": "B as an interstitial"}, {"member": "C as an interstitial"}, {"member": "N as an interstitial"}, {"member": "O as an interstitial"}, {"member": "F as an interstitial"}]}, {"quantity": "change in the ideal work of separation, in eV for each guest, when the boundary is parted into two free faces, with the guest in its lowest form on or just under either face", "methods_and_checks": ["A guest is kept to its named sort of site, in the bulk too, though it may prefer another. In our tests on 6 cases in conducting compounds, twice the area moved the lowest segregation energy by 0.03 eV on average (3% of the mean size, and at most 0.05 eV), and the change in the work of separation by 0.02 eV on average (2% of the mean size, and at most 0.03 eV). Harder searches on other potentials found a form over 0.05 eV lower, in the bulk or at the boundary, in 1 of 20 random cases, and on the faces in 1 of 20. The wider cells were of NiAl, RuAl and TiN, the searches were in those, ZrN and TaN, and neither had a silicide or an antisite. An added guest in a conducting compound has many forms. Too few measurements could be compared to pass or fail our changes to cohesion in conducting compounds. r²SCAN had the right sign for 0 of 2 guests that mechanical tests find to strengthen NiAl's boundaries, or for 2 of 2 with the guest left where the cut finds it. No other compound was checked."], "members": [{"member": "H as an interstitial"}, {"member": "B as an interstitial"}, {"member": "C as an interstitial"}, {"member": "N as an interstitial"}, {"member": "O as an interstitial"}, {"member": "F as an interstitial"}]}]}